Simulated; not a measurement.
{"material": "amorphous SiO₂/largely crystalline HfO₂ with an oxide layer of 75% La and 25% Rb", "family": "dipole layers between amorphous silica and largely crystalline hafnia", "design": {"dopant": "Rb", "codopant": "La", "share": 75}, "added_cations_1e14_per_cm2": {"La": 5.44, "Rb": 1.81}, "method": "Learned potentials made this structure. NEP89 quenched the two films, and PET-MAD relaxed them, and then, with every mass set to 25 u, melted the middle of the stack at 5000 K, held it at 3200 K for 4.5 ps, cooled it to 1400 K in 9 ps and then to 100 K, and relaxed it. r²SCAN at 500 eV (PAW, Γ point, dipole correction) then relaxed it for up to 12 steps, towards 0.12 eV/Å. Atoms tagged 0 stayed where the potentials put them, and those tagged 2 moved as one body. The undoped stacks' and crystalline oxides' values were calculated beforehand in the DFT code, with the same PAW files. A threshold shift is the vacuum step of a blank, which is the same stack with a layer of HfO₂, less this stack's.", "check_against_measurements": "This method missed its check: for six elements, differences between mean shifts were 0.32 V off, where 0.25 was allowed and predicting no change gives 0.44. That supports a large change's direction, and not its size. The other quantities are unchecked. No measured shift was compared for Rb.", "limits": "There is no silicon channel, gate metal or fixed charge, and the layer was put at the interface by hand. The potentials have no explicit long-range electrostatics. PET-MAD's energies favour large dipoles more than r²SCAN's do, so it probably exaggerates differences between layers. The slab's free faces can set its gap. The melt's height is fixed by an assumed volume for each oxide, which the added thickness mostly repeats.", "note": "This is one small glass. Its step scatters from glass to glass by 0.6 to 1.2 V, depending on the layer, so only the mean of many is a prediction. A state's shares are as the DFT code divides it among the atoms, and another division would give other shares.", "zero_of_the_shifts": "The blank only adds HfO₂ to HfO₂, which should shift nothing, yet its vacuum step lies 0.26 ± 0.05 V from that of the stack with no layer, for an unknown cause. So the zero of these shifts is unsure by about that much, and those from the blank were mostly more negative than the measured ones.", "threshold_shift_of_all_cells_V": {"mean": -1.153, "standard_error": 0.085, "cells": 126, "mean_from_the_stack_with_no_layer": -0.885}, "r2SCAN": {"vacuum_step_hafnia_less_silica_eV": 1.014, "slab_gap_eV": 3.367, "highest_filled_state_shares": {"Si": 0.0, "O": 0.95, "Hf": 0.05, "La": 0.0, "Rb": 0.0}, "lowest_empty_state_shares": {"Si": 0.24, "O": 0.7, "Hf": 0.0, "La": 0.02, "Rb": 0.04}, "threshold_shift_V": -2.855, "largest_force_left_eV_per_angstrom": 0.078, "dopants": {"La": {"effective_coordination_number": 4.47, "oxygen_bond_angstrom": 2.374, "share_of_its_oxygens_on_Si": 0.6, "share_of_its_oxygens_on_Hf": 0.35}, "Rb": {"effective_coordination_number": 6.2, "oxygen_bond_angstrom": 2.992, "share_of_its_oxygens_on_Si": 0.79, "share_of_its_oxygens_on_Hf": 0.29}}, "Si_O_Si_bridges": 42, "oxygens_on_one_Si": 12, "O_O_bonds": 0}, "structure_from_the_learned_potentials": {"cell_angstrom": [10.5, 10.5, 30.0], "elements": "Si O O O O Si Si O O O Si O Si O O Si Si O Si Si O O O O O O O Si O O Si O O O O O O O Si O Si Si O O Si O Si O O O O Si O O O O Si O O O Si O O Si O O Si O O Si Si Si O O O O Hf O O Hf Hf O O O O O Hf O O O O O Hf O O O Hf O O O O O O Hf O O Hf Hf Hf O O O O O Hf O O Hf Hf Hf O O Hf O O Hf O O O O Hf Hf O O Hf O Hf O Hf Hf O Hf Hf O O La La Rb Rb O La La O O O O La O La O O O", "tags": "111110100100100011010101010011010011110010011010100100100001111001011011112111211211121112121122212211112122121221111112222221212122112222122222111111111111111111", "positions_angstrom": [[5.294, 5.066, 13.652], [6.495, 9.41, 12.193], [4.123, 8.04, 12.243], [8.882, 9.015, 12.862], [6.02, 6.372, 14.222], [1.683, 9.349, 6.146], [9.179, 6.92, 9.857], [3.358, 4.165, 8.742], [4.925, 0.256, 5.903], [8.264, 8.079, 10.53], [9.61, 0.079, 6.33], [5.833, 0.377, 8.37], [3.838, 1.598, 11.466], [0.012, 7.313, 9.022], [5.95, 8.423, 5.574], [5.747, 9.278, 8.64], [8.55, 1.741, 10.216], [2.269, 1.955, 11.733], [7.364, 8.308, 6.418], [6.678, 2.741, 12.51], [2.105, 6.207, 7.989], [0.337, 4.526, 12.892], [8.967, 1.576, 6.152], [4.629, 4.086, 14.7], [4.511, 8.769, 7.695], [5.364, 8.79, 10.084], [7.072, 8.589, 8.001], [4.584, 9.181, 6.101], [8.276, 0.173, 10.638], [7.961, 8.205, 15.273], [1.116, 0.447, 8.451], [5.087, 2.285, 12.257], [8.209, 4.13, 6.842], [3.106, 8.949, 5.423], [10.387, 7.979, 14.663], [1.769, 6.666, 12.093], [7.447, 2.619, 11.042], [4.076, 0.013, 11.686], [8.014, 2.541, 7.074], [8.266, 6.064, 8.743], [8.015, 9.355, 11.563], [0.682, 6.831, 7.617], [0.907, 7.991, 6.539], [0.264, 0.756, 12.719], [5.006, 9.216, 11.596], [1.533, 2.036, 8.436], [0.825, 1.204, 11.313], [8.243, 2.182, 8.646], [1.456, 4.942, 10.267], [2.145, 10.183, 7.458], [6.48, 2.259, 6.666], [1.668, 2.514, 16.97], [10.131, 0.107, 7.888], [10.202, 5.732, 6.962], [7.564, 2.152, 13.669], [7.892, 6.78, 6.249], [8.597, 5.654, 7.193], [3.987, 2.076, 7.476], [8.492, 9.428, 6.01], [9.724, 6.058, 11.134], [0.713, 5.443, 11.661], [3.662, 6.388, 10.223], [10.095, 2.097, 10.589], [5.31, 1.259, 7.107], [0.48, 10.253, 5.452], [3.945, 1.998, 9.909], [3.064, 2.584, 8.674], [1.185, 0.129, 10.065], [4.043, 5.442, 12.621], [2.675, 5.5, 9.309], [3.371, 6.676, 11.843], [9.155, 9.058, 14.527], [3.544, 2.695, 20.131], [1.531, 1.248, 15.973], [1.983, 9.308, 22.764], [0.218, 8.856, 17.213], [7.218, 9.416, 19.393], [3.818, 9.343, 17.03], [8.981, 9.308, 22.762], [3.726, 9.364, 19.089], [2.047, 6.702, 20.37], [3.733, 8.982, 24.576], [3.873, 5.677, 17.184], [7.22, 7.966, 20.816], [8.747, 8.076, 18.818], [1.978, 1.335, 22.562], [0.124, 4.07, 19.333], [0.21, 7.89, 20.557], [3.822, 5.418, 20.721], [5.482, 4.056, 22.762], [7.157, 2.668, 20.766], [8.983, 4.06, 22.765], [5.499, 6.825, 20.429], [3.02, 7.307, 15.198], [3.732, 1.289, 24.516], [0.231, 6.541, 24.527], [3.734, 10.421, 23.046], [2.083, 8.023, 18.873], [7.232, 6.54, 24.522], [1.983, 4.06, 22.761], [0.207, 0.176, 20.888], [7.244, 0.182, 20.954], [5.553, 0.208, 18.964], [5.352, 1.628, 20.368], [0.235, 3.73, 24.575], [9.026, 5.44, 18.872], [5.482, 7.835, 24.152], [0.231, 10.423, 23.047], [7.265, 4.097, 19.365], [7.231, 3.73, 24.577], [1.151, 2.413, 18.529], [0.231, 8.983, 24.575], [8.98, 1.336, 22.565], [3.723, 0.229, 20.871], [3.944, 4.358, 18.734], [7.309, 5.405, 20.936], [1.873, 5.122, 18.992], [8.966, 1.508, 20.456], [8.967, 6.804, 20.468], [8.981, 7.836, 24.153], [8.983, 6.587, 22.568], [3.733, 6.54, 24.524], [5.481, 2.584, 24.152], [5.48, 1.335, 22.566], [0.232, 1.29, 24.518], [1.922, 1.478, 20.39], [7.23, 8.981, 24.576], [0.167, 5.414, 20.923], [5.48, 6.583, 22.568], [3.171, 3.144, 17.136], [8.982, 2.584, 24.151], [1.981, 7.837, 24.156], [8.896, 2.924, 18.927], [5.61, 8.177, 18.77], [0.232, 5.175, 23.053], [5.483, 9.306, 22.76], [3.733, 5.173, 23.051], [7.233, 1.288, 24.523], [0.249, 9.344, 19.142], [7.233, 5.172, 23.05], [1.981, 6.587, 22.571], [1.982, 2.584, 24.148], [7.233, 10.422, 23.049], [3.732, 3.73, 24.576], [9.429, 0.038, 15.049], [5.01, 7.45, 16.359], [9.432, 6.94, 16.817], [5.999, 4.594, 9.696], [5.384, 1.649, 16.19], [5.775, 5.504, 18.893], [1.794, 9.316, 15.723], [2.581, 5.068, 15.395], [1.978, 0.031, 18.964], [6.489, 4.392, 12.673], [8.842, 5.263, 15.368], [5.635, 3.017, 18.739], [9.988, 2.122, 14.434], [8.941, 0.077, 19.003], [8.379, 6.175, 13.606], [0.224, 2.717, 20.803], [0.739, 3.668, 16.244], [3.808, 7.946, 20.63]]}, "structure_after_r2SCAN": {"cell_angstrom": [10.5, 10.5, 30.0], "elements": "Si O O O O Si Si O O O Si O Si O O Si Si O Si Si O O O O O O O Si O O Si O O O O O O O Si O Si Si O O Si O Si O O O O Si O O O O Si O O O Si O O Si O O Si O O Si Si Si O O O O Hf O O Hf Hf O O O O O Hf O O O O O Hf O O O Hf O O O O O O Hf O O Hf Hf Hf O O O O O Hf O O Hf Hf Hf O O Hf O O Hf O O O O Hf Hf O O Hf O Hf O Hf Hf O Hf Hf O O La La Rb Rb O La La O O O O La O La O O O", "tags": "111110100100100011010101010011010011110010011010100100100001111001011011112111211211121112121122212211112122121221111112222221212122112222122222111111111111111111", "positions_angstrom": [[5.267, 4.924, 13.497], [6.466, 9.504, 12.143], [4.213, 7.962, 12.249], [8.793, 8.877, 12.845], [6.007, 6.232, 14.023], [1.683, 9.349, 6.146], [9.178, 6.912, 9.858], [3.358, 4.165, 8.742], [4.925, 0.256, 5.903], [8.204, 8.021, 10.51], [9.61, 0.079, 6.33], [5.833, 0.377, 8.37], [3.763, 1.508, 11.457], [0.012, 7.313, 9.022], [5.95, 8.423, 5.574], [5.747, 9.278, 8.64], [8.538, 1.663, 10.198], [2.208, 1.888, 11.749], [7.364, 8.308, 6.418], [6.622, 2.557, 12.483], [2.105, 6.207, 7.989], [0.435, 4.56, 12.883], [8.967, 1.576, 6.152], [4.604, 3.933, 14.528], [4.511, 8.769, 7.695], [5.376, 8.76, 10.068], [7.072, 8.589, 8.001], [4.584, 9.181, 6.101], [8.326, 0.075, 10.564], [7.892, 7.878, 15.233], [1.116, 0.447, 8.451], [5.032, 2.116, 12.262], [8.209, 4.13, 6.842], [3.106, 8.949, 5.423], [10.266, 7.618, 14.475], [1.804, 6.717, 12.01], [7.377, 2.454, 11.009], [3.952, -0.093, 11.617], [8.014, 2.541, 7.074], [8.266, 6.064, 8.743], [7.991, 9.308, 11.546], [0.682, 6.831, 7.617], [0.907, 7.991, 6.539], [0.168, 0.63, 12.676], [4.993, 9.19, 11.574], [1.533, 2.036, 8.436], [0.768, 1.142, 11.318], [8.243, 2.182, 8.646], [1.467, 4.932, 10.255], [2.145, 10.183, 7.458], [6.48, 2.259, 6.666], [1.657, 2.145, 16.786], [10.131, 0.107, 7.888], [10.202, 5.732, 6.962], [7.477, 1.923, 13.634], [7.892, 6.78, 6.249], [8.597, 5.654, 7.193], [3.987, 2.076, 7.476], [8.492, 9.428, 6.01], [9.747, 6.037, 11.107], [0.756, 5.475, 11.648], [3.666, 6.437, 10.158], [10.069, 2.06, 10.574], [5.31, 1.259, 7.107], [0.48, 10.253, 5.452], [3.899, 1.97, 9.916], [3.064, 2.584, 8.674], [1.169, 0.101, 10.048], [4.068, 5.309, 12.407], [2.675, 5.5, 9.309], [3.407, 6.643, 11.802], [9.074, 8.75, 14.507], [3.513, 2.275, 19.893], [1.491, 0.914, 15.754], [1.946, 8.877, 22.521], [0.207, 8.42, 17.001], [7.184, 9.006, 19.163], [3.787, 8.977, 16.807], [8.945, 8.877, 22.519], [3.685, 8.951, 18.894], [2.007, 6.277, 20.142], [3.697, 8.551, 24.334], [3.776, 5.334, 17.013], [7.18, 7.558, 20.583], [8.717, 7.659, 18.607], [1.942, 0.905, 22.319], [0.095, 3.648, 19.114], [0.176, 7.462, 20.331], [3.797, 4.998, 20.466], [5.446, 3.626, 22.519], [7.127, 2.256, 20.521], [8.946, 3.629, 22.523], [5.468, 6.408, 20.201], [2.988, 6.95, 14.947], [3.695, 0.858, 24.274], [0.194, 6.11, 24.284], [3.697, 9.99, 22.803], [2.049, 7.606, 18.657], [7.196, 6.109, 24.279], [1.947, 3.629, 22.518], [0.171, -0.246, 20.641], [7.206, -0.229, 20.706], [5.523, -0.2, 18.723], [5.32, 1.21, 20.131], [0.198, 3.299, 24.333], [9.003, 5.021, 18.637], [5.445, 7.405, 23.909], [0.195, 9.992, 22.804], [7.231, 3.672, 19.127], [7.194, 3.299, 24.335], [1.152, 1.987, 18.329], [0.195, 8.553, 24.332], [8.943, 0.905, 22.323], [3.69, -0.193, 20.621], [3.923, 3.966, 18.517], [7.272, 4.988, 20.688], [1.832, 4.699, 18.77], [8.933, 1.088, 20.215], [8.926, 6.381, 20.251], [8.945, 7.405, 23.91], [8.947, 6.156, 22.325], [3.697, 6.109, 24.281], [5.445, 2.154, 23.909], [5.443, 0.904, 22.323], [0.195, 0.859, 24.276], [1.892, 1.06, 20.162], [7.194, 8.55, 24.334], [0.126, 4.992, 20.683], [5.443, 6.152, 22.326], [3.152, 2.77, 16.888], [8.946, 2.154, 23.909], [1.945, 7.406, 23.913], [8.869, 2.499, 18.672], [5.565, 7.768, 18.548], [0.196, 4.744, 22.81], [5.447, 8.876, 22.517], [3.696, 4.743, 22.808], [7.196, 0.858, 24.28], [0.22, 8.925, 18.938], [7.196, 4.741, 22.808], [1.944, 6.156, 22.328], [1.946, 2.154, 23.905], [7.197, 9.992, 22.806], [3.695, 3.3, 24.333], [9.361, -0.294, 15.078], [4.99, 7.073, 16.2], [9.437, 6.503, 16.689], [6.002, 4.556, 9.75], [5.348, 1.272, 15.998], [5.753, 5.096, 18.644], [1.794, 8.954, 15.547], [2.495, 4.749, 15.217], [1.941, -0.39, 18.727], [6.477, 4.208, 12.573], [8.769, 4.867, 15.185], [5.598, 2.603, 18.5], [9.842, 1.82, 14.55], [8.908, -0.338, 18.762], [8.389, 5.942, 13.486], [0.181, 2.295, 20.574], [0.663, 3.311, 16.15], [3.776, 7.525, 20.411]]}, "run_times": ["melt and quench of 2 cells with the learned potential PET-MAD, 64 runs (162 atoms): 1,971 to 5,144 s each on 4 vCPUs (AMD EPYC, Intel Xeon).", "r²SCAN relaxation, 126 runs (162 atoms): 99 to 1,410 s each on 16 vCPUs (AMD EPYC, Intel Xeon).", "HSE06 single point, 4 runs (162 atoms): 381 to 1,614 s each on 16 vCPUs (AMD EPYC, Intel Xeon)."]}